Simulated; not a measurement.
{"formula": "SrHfS3", "space_group": "Pnma", "property": "point defect", "of": {"defect": "Sr on Hf's site"}, "method": {"name": "HSE06 supercell at one k-point, with the atoms held where r²SCAN left them after a search in PBEsol, and corrected for its size", "program": "VASP 6.6.1, with our DFT code for the band gap and the permittivities, and pydefect 0.10.1 for the correction", "known_error": "This sort of defect wasn't checked systematically, but donors' levels deeper than 0.1 eV were 0.3 eV from measured ones on average, and anion vacancies' 0.5 eV."}, "notes": ["Charges from 0 to −2 were calculated, in a supercell of 60 atoms whose images lie 9.8 Å apart. There, at one mean-value k-point, away from Γ, VASP relaxed ten defect structures with PBEsol, and then, with r²SCAN, the best at each charge that the defect held. A relaxation stops, often at its first step in the second functional, once it is predicted to gain under 4 meV more in the first or 8 meV in the second, and that gain is counted. One that runs out of steps may have up to 50 meV left. The size correction (after Kumagai and Oba) uses a static permittivity of 36 to 40 by axis.", "This Sr has no valence electron left to give once the defect's charge is −2, so at 0 the further holes are on the host's atoms. Only the nearest neighbours are listed, so longer bonds may be left out.", "The remaining notes are on the crystal's structure and ground state.", "The gap in r²SCAN is typically 20 to 30% too narrow, by our tests.", "With spin–orbit coupling a gap in r²SCAN is usually too narrow, so it needn't be nearer the real one than the gap without."], "caution": "The crystal's structure or ground state is in some doubt; see the notes after the results.", "values": {"host_band_gap_eV": 2.32, "stable_charges": [0, -2], "further_charges_may_be_stable": true, "transition_levels": [{"charges": "0/-2", "above_valence_band_eV": 0.99, "below_conduction_band_eV": 1.33}]}, "structure": {"cell": {"a": 7.088, "b": 9.746, "c": 6.741}, "sites": [["Sr", "4c", 0.0768, 0.25, 0.4768], ["Hf", "4a", 0, 0, 0], ["S", "4c", 0.4823, 0.25, 0.5941], ["S", "8d", 0.1981, 0.548, 0.694]], "relaxed_in": "r²SCAN", "starting_structure": "a calculated one from the Materials Project"}, "ground_state": {"method": "r²SCAN", "program": "our DFT code", "energy_above_hull_meV_per_atom": 7, "magnetic_order": "none"}, "notes_on_the_results": {"notes": ["VASP then ran HSE06 on four of the defect's structures and on the perfect cell, with the atoms held. Those are the states that were stable in r²SCAN or might become so, and the hybrid hasn't tested any other charge. The valence-band top is the perfect cell's highest level, moved by r²SCAN's step from its k-point to the true top, and the gap of 2.3 eV is HSE06's by our DFT code. These values leave out spin–orbit coupling, which narrows the ground state's gap by 0.11 eV.", "As the Fermi level rises through the gap, the defect's charge goes from 0 to −2. (0/−2) lies 0.99 eV above the valence-band top and 1.33 eV below the conduction-band bottom. It takes more than one electron at once (negative U), and there the charge −1 lies 0.49 eV higher. No positive state was found to be stable in the gap.", "Counting from the valence-band top, the study from r²SCAN's energies, in the same gap, has (0/−2) at 0.88 eV.", "At a charge of −2, it has 6 S at 2.78 Å, where Hf had 6 S at 2.52 to 2.55 Å. At a charge of 0, it has 6 S at 2.75 to 3.09 Å, where Hf had 6 S at 2.52 to 2.55 Å, and lies 0.4 Å off the site, and one S atom has moved 1.2 Å away from the defect's site, and two S have formed a bond of 2.08 Å.", "No run was made at a positive charge, since the search stops where PBEsol shows no level of the defect's own for more holes, so such a state isn't ruled out.", "The remaining notes are on the crystal's structure and ground state.", "The crystal lies 7 meV per atom above another structure of this formula, one from OQMD in space group Pnma too but with its atoms arranged differently."]}, "run_times": {"this_property": ["Our DFT code, r²SCAN single point (20 atoms, 24 k-points): 33 s on 4 vCPUs (AMD EPYC).", "Our DFT code, HSE06 single point with band energies (20 atoms, 24 k-points, bands at 5 k-points): 4.3 min on 16 vCPUs (AMD EPYC).", "Our DFT code, r²SCAN single point with band energies (20 atoms, 54 k-points, bands at 4 k-points): 37 s on 4 vCPUs (AMD EPYC).", "Our DFT code, r²SCAN DFPT Γ-point phonons, permittivity and Born charges with their ground state (20 atoms, 36 k-points, further k-points of its own for the field's response): 3.1 min on 16 vCPUs (AMD EPYC).", "pydefect, finite-size charge corrections, 17 runs: 2 to 4 s each on 4 vCPUs (AMD EPYC), summing to 44 s.", "Its runs, timed or not, include those on the perfect crystal, and the semilocal search for the defect's structures."]}}